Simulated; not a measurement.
{"formula": "Bi2MnInO6", "space_group": "P1", "property": "electronic permittivity and Born charges", "method": {"name": "HSE06 perturbation theory, with the ions held, on the structure from r²SCAN+U (U = 1.7 eV on Mn), in its magnetic order", "program": "dft", "known_error": "In our tests of HSE06 on 15 magnetic insulators, beside four in which it gave no value or didn't finish, the electronic permittivity was typically 6% from the measured one, and no crystal's mean error was much over 10%, except in two compounds of Eu, whose values were 20 and 51% too high."}, "notes": ["The indices and the reflectance, at normal incidence, hold well below the gap and above the vibrations, and the polarisability is by Clausius and Mossotti's relation. A single permittivity is a mean over directions, and the single index and the reflectance follow from the mean electronic permittivity. The principal indices are listed lowest first, and the birefringence is their spread.", "Tensors have x along a and y in the plane of a and b, and a Born tensor is that of the atom at its site's listed position, with a row for each direction of the field. An element's sites are numbered in the structure's order.", "The structure's stability wasn't tested in HSE06.", "The values leave out spin–orbit coupling.", "The remaining notes are on the crystal's structure and ground state.", "In our tests on oxides, the gap in r²SCAN with a U missed measured ones by 0.5 eV on average, and was about as often too wide as too narrow.", "r²SCAN+U can choose the wrong magnetic order, or give one to a crystal that really has none."], "caution": "Some of these results are doubtful; see the notes after them.", "structure": {"cell": {"a": 5.511, "b": 5.68, "c": 5.847, "alpha": 118.57, "beta": 117.42, "gamma": 90.43}, "sites": [["Bi", "1a", 0, 0, 0], ["Bi", "1a", 0.4708, 0.4914, 0.9851], ["Mn", "1a", 0.708, 0.1394, 0.4136], ["In", "1a", 0.2056, 0.6583, 0.4309], ["O", "1a", 0.0424, 0.361, 0.9228], ["O", "1a", 0.3578, 0.8287, 0.894], ["O", "1a", 0.406, 0.3108, 0.4162], ["O", "1a", 0.5376, 0.8396, 0.4228], ["O", "1a", 0.8498, 0.3439, 0.2939], ["O", "1a", 0.9286, 0.8873, 0.3075]], "relaxed_in": "r²SCAN+U (U = 1.7 eV on Mn)", "starting_structure": "a calculated one from the Alexandria database"}, "values": {"electronic_permittivity": 5.43, "refractive_index": 2.33, "principal_refractive_indices": [2.219, 2.366, 2.403], "birefringence": 0.184, "reflectance_below_the_gap": 0.16, "electronic_polarisability_Å3_per_formula_unit": 19.4, "electronic_permittivity_tensor": [[5.73, 0.05, -0.1], [0.05, 5.6, -0.15], [-0.1, -0.15, 4.96]], "born_charges_e": [{"site": "Bi1", "mean": 4.42, "tensor": [[4.96, 0.43, -0.71], [-0.17, 4.32, -0.39], [-0.28, -0.22, 3.99]]}, {"site": "Bi2", "mean": 4.35, "tensor": [[4.35, -0.17, 0.54], [0.23, 4.71, 0], [0.06, -0.21, 3.98]]}, {"site": "Mn", "mean": 3.37, "tensor": [[3.88, 0.04, -0.05], [0.04, 3.57, -0.07], [-0.04, -0.09, 2.65]]}, {"site": "In", "mean": 3.67, "tensor": [[3.72, -0.16, -0.15], [0.16, 3.81, -0.16], [-0.23, -0.09, 3.47]]}, {"site": "O1", "mean": -2.66, "tensor": [[-2.89, -0.84, -0.12], [-1.02, -2.82, 0.02], [-0.25, 0.24, -2.26]]}, {"site": "O2", "mean": -2.7, "tensor": [[-2.68, 0.75, 0.16], [0.81, -2.96, 0.12], [0.38, 0.41, -2.47]]}, {"site": "O3", "mean": -2.57, "tensor": [[-3.02, 0.63, -0.26], [0.77, -1.92, -0.07], [-0.15, -0.26, -2.76]]}, {"site": "O4", "mean": -2.55, "tensor": [[-2.18, -0.6, 0.06], [-0.75, -2.53, -0.14], [0.29, -0.17, -2.93]]}, {"site": "O5", "mean": -2.68, "tensor": [[-2.99, -0.09, 0.44], [-0.02, -3.23, 0.41], [0.08, 0.21, -1.81]]}, {"site": "O6", "mean": -2.65, "tensor": [[-3.14, -0.01, 0.08], [-0.04, -2.94, 0.27], [0.14, 0.18, -1.87]]}]}, "ground_state": {"method": "r²SCAN+U", "program": "dft", "energy_above_hull_meV_per_atom": 49, "magnetic_order": "ferromagnetic"}, "notes_on_the_results": {"notes": ["Where the gap without exact exchange is narrow or closed, as it is here, HSE06's electronic permittivity can be far off. In our test on PbS, as HSE06 relaxed it, it was 24% too low.", "The remaining notes are on the crystal's structure and ground state.", "The gap depends on the magnetic order: on the k-points of the final runs in r²SCAN+U, an order with opposed spins at +2.1 meV per Mn has a gap about 0.3 eV wider than the given order's."]}, "run_times": {"this_property": ["HSE06 single point (10 atoms, 4×4×4 k-mesh, spin-polarised): 1.8 min on 16 vCPUs (AMD EPYC).", "HSE06 DFPT permittivity and Born charges with their ground state (10 atoms, 4×4×4 k-mesh, further k-points of its own for the field's response, spin-polarised): 5.7 min on 32 vCPUs (Intel Xeon).", "Together these used 3.5 vCPU-hours."]}}